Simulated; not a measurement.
{"formula": "MnSbO4", "space_group": "Cmmm", "property": "infrared spectrum", "method": {"name": "r²SCAN+U (U = 1.7 eV on Mn), from the harmonic vibrations at Γ and the Born charges, with those charges from Berry phases, and with the electronic permittivity in HSE06", "program": "dft", "known_error": "In our tests of r²SCAN on 200 measured infrared and Raman lines of 41 crystals, half of the frequencies were within 1.6% and nine in ten within 7%, soft ones worst, but no intensity was compared with a measurement; none of those tests was on a magnet."}, "notes": ["By symmetry, the optical modes are 2Ag + 2B1g + B2g + B3g, seen in Raman spectra alone; and 3B1u + 3B2u + 3B3u, seen in infrared spectra alone.", "Only a few kinds of bond are examined in naming a mode's motion, so it may also stretch others.", "The magnetic order has less symmetry than the atoms, and the modes are averaged over its domains, so any splitting that it causes is left out.", "The lines are at their harmonic, transverse frequencies. Stability away from Γ wasn't calculated. Intensities are areas, averaged over directions and for a mole of the formula as it's written. A relative one has the largest as 100, and is null where symmetry forbids the line. Brackets give the direction of the field that is absorbed. Only the main shares of the kinetic energy are given.", "The values leave out spin–orbit coupling.", "The remaining notes are on the crystal's structure and ground state.", "In our tests on oxides, the gap in r²SCAN with a U missed measured ones by 0.5 eV on average, and was about as often too wide as too narrow.", "r²SCAN+U can choose the wrong magnetic order, or give one to a crystal that really has none."], "caution": "Some of these results are doubtful; see the notes after them.", "values": {"infrared_active_lines": 9, "strongest_line_cm-1": 508, "its_intensity_km_per_mol": 2089, "total_intensity_km_per_mol": 4640, "highest_polar_longitudinal_frequency_cm-1": 804, "lines": [{"frequency_cm-1": 115, "symmetry": "B1g", "relative_intensity": null, "raman_active": true, "kinetic_energy": "O 100%"}, {"frequency_cm-1": 172, "symmetry": "B1u (∥ c)", "relative_intensity": 0, "raman_active": false, "kinetic_energy": "Mn 52%, Sb 33%, O 15%"}, {"frequency_cm-1": 213, "symmetry": "B2u (∥ b)", "relative_intensity": 8, "raman_active": false, "kinetic_energy": "Mn 72%, Sb 20%", "motion": "stretches Mn–O"}, {"frequency_cm-1": 288, "symmetry": "B2u (∥ b)", "relative_intensity": 13, "raman_active": false, "kinetic_energy": "O 85%"}, {"frequency_cm-1": 299, "symmetry": "B3u (∥ a)", "relative_intensity": 23, "raman_active": false, "kinetic_energy": "O 80%, Mn 17%"}, {"frequency_cm-1": 353, "symmetry": "B3u (∥ a)", "relative_intensity": 9, "raman_active": false, "kinetic_energy": "Mn 47%, Sb 45%"}, {"frequency_cm-1": 372, "symmetry": "B1g", "relative_intensity": null, "raman_active": true, "kinetic_energy": "O 100%"}, {"frequency_cm-1": 429, "symmetry": "B2g", "relative_intensity": null, "raman_active": true, "kinetic_energy": "O 100%", "motion": "stretches Mn–O"}, {"frequency_cm-1": 503, "symmetry": "B3g", "relative_intensity": null, "raman_active": true, "kinetic_energy": "O 100%", "motion": "stretches Sb–O"}, {"frequency_cm-1": 508, "symmetry": "B1u (∥ c)", "relative_intensity": 100, "raman_active": false, "kinetic_energy": "O 71%, Mn 18%", "motion": "stretches Mn–O and Sb–O"}, {"frequency_cm-1": 594, "symmetry": "B2u (∥ b)", "relative_intensity": 25, "raman_active": false, "kinetic_energy": "O 80%, Sb 19%", "motion": "stretches Sb–O"}, {"frequency_cm-1": 594, "symmetry": "B1u (∥ c)", "relative_intensity": 0, "raman_active": false, "kinetic_energy": "O 87%", "motion": "stretches Sb–O and Mn–O"}, {"frequency_cm-1": 643, "symmetry": "Ag", "relative_intensity": null, "raman_active": true, "kinetic_energy": "O 100%", "motion": "stretches Sb–O and Mn–O"}, {"frequency_cm-1": 671, "symmetry": "B3u (∥ a)", "relative_intensity": 44, "raman_active": false, "kinetic_energy": "O 86%", "motion": "stretches Mn–O and Sb–O"}, {"frequency_cm-1": 751, "symmetry": "Ag", "relative_intensity": null, "raman_active": true, "kinetic_energy": "O 100%", "motion": "stretches Sb–O and Mn–O"}]}, "structure": {"cell": {"a": 6.445, "b": 7.066, "c": 3.001}, "sites": [["Mn", "2a", 0, 0, 0], ["Sb", "2c", 0.5, 0, 0.5], ["O", "4h", 0.1906, 0, 0.5], ["O", "4i", 0, 0.3164, 0]], "relaxed_in": "r²SCAN+U (U = 1.7 eV on Mn)", "starting_structure": "a calculated one from the Alexandria database"}, "ground_state": {"method": "r²SCAN+U", "program": "dft", "energy_above_hull_meV_per_atom": 0, "magnetic_order": "antiferromagnetic"}, "notes_on_the_results": {"notes": ["Those differ slightly, which adds to the error of any difference between the runs, and can by itself fail a check.", "The field's k-mesh was a little too coarse. So HSE06's response is corrected by half of the change that PBEsol+U shows from that mesh to a converged one, since HSE06's electronic permittivity changed by about that share in our tests. Uncorrected, the mean electronic permittivity is 4.33. In our tests HSE06's electronic permittivity was 5% below the measured one in MnO, and 7 to 25% below PBEsol+U's in four oxides.", "The Born charges, as means over directions and each element's atoms, are 3.37 for Mn, 4.88 for Sb and −2.06 for O. A line's dipole needn't follow from the mean Born charges, since their principal values run from 2.48 to 4.57 for Mn, from 3.38 to 5.95 for Sb and from −2.79 to −1.05 for O."]}, "run_times": {"this_property": ["r²SCAN+U finite-difference Γ-point phonons with their ground state (12 atoms, 120 k-points, spin-polarised): 65 s on 16 vCPUs (AMD EPYC).", "r²SCAN+U single point with Berry-phase polarisation, 4 runs (12 atoms, 150 k-points, spin-polarised): 18 to 36 s each on 4 vCPUs (AMD EPYC), summing to 2.1 min.", "r²SCAN+U single point with Berry-phase polarisation, 9 runs (12 atoms, 150 k-points, spin-polarised): 12 to 18 s each on 16 vCPUs (AMD EPYC), summing to 2.1 min.", "HSE06 single point (12 atoms, 30 k-points, spin-polarised): 79 s on 16 vCPUs (AMD EPYC).", "HSE06 DFPT permittivity and Born charges with their ground state (12 atoms, 30 k-points, spin-polarised): 12 min on 16 vCPUs (AMD EPYC).", "PBEsol+U single point, 2 runs (12 atoms, 64 k-points, spin-polarised): 10 s each on 4 vCPUs (AMD EPYC).", "PBEsol+U search for the lowest filling of the orbitals, 2 runs (12 atoms, 3×3×3 k-mesh, spin-polarised, light settings): 4 s each on 4 vCPUs (AMD EPYC).", "PBEsol+U single point, 3 runs (12 atoms, spin-polarised): from 7 s (36 k-points, light settings) to 22 s (288 k-points) on 4 vCPUs (AMD EPYC), summing to 36 s.", "PBEsol+U single point with band energies, 2 runs (12 atoms, 288 k-points, spin-polarised): 9 s (bands at 35 k-points) and 12 s (bands at 134 k-points) on 16 vCPUs (AMD EPYC).", "PBEsol+U DFPT permittivity and Born charges with their ground state (12 atoms, 30 k-points, spin-polarised): 44 s on 16 vCPUs (AMD EPYC).", "PBEsol+U DFPT permittivity and Born charges with their ground state (12 atoms, 120 k-points, further k-points of its own for the field's response, spin-polarised): 31 s on 16 vCPUs (AMD EPYC).", "Together these used 5.2 vCPU-hours."]}}